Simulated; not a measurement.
{"material": "amorphous SiO₂/largely crystalline HfO₂ with an oxide layer of 50% Ge and 50% Zr", "family": "dipole layers between amorphous silica and largely crystalline hafnia", "design": {"dopant": "Ge", "codopant": "Zr", "share": 50}, "added_cations_1e14_per_cm2": {"Ge": 3.63, "Zr": 3.63}, "method": "Learned potentials made this structure. NEP89 quenched the two films, and PET-MAD relaxed them, and then, with every mass set to 25 u, melted the middle of the stack at 5000 K, held it at 3200 K for 4.5 ps, cooled it to 1400 K in 9 ps and then to 100 K, and relaxed it. r²SCAN at 500 eV (PAW, Γ point, dipole correction) then relaxed it for up to 12 steps, towards 0.12 eV/Å. Atoms tagged 0 stayed where the potentials put them, and those tagged 2 moved as one body. The undoped stacks' and crystalline oxides' values were calculated beforehand in the DFT code, with the same PAW files. A threshold shift is the vacuum step of a blank, which is the same stack with a layer of HfO₂, less this stack's.", "check_against_measurements": "This method missed its check: for six elements, differences between mean shifts were 0.32 V off, where 0.25 was allowed and predicting no change gives 0.44. That supports a large change's direction, and not its size. The other quantities are unchecked. No measured shift was compared for Ge. No measured shift was compared for Zr.", "limits": "There is no silicon channel, gate metal or fixed charge, and the layer was put at the interface by hand. The potentials have no explicit long-range electrostatics. PET-MAD's energies favour large dipoles more than r²SCAN's do, so it probably exaggerates differences between layers. The slab's free faces can set its gap. The melt's height is fixed by an assumed volume for each oxide, which the added thickness mostly repeats.", "note": "This is one small glass. Its step scatters from glass to glass by 0.6 to 1.2 V, depending on the layer, so only the mean of many is a prediction. A state's shares are as the DFT code divides it among the atoms, and another division would give other shares.", "zero_of_the_shifts": "The blank only adds HfO₂ to HfO₂, which should shift nothing, yet its vacuum step lies 0.26 ± 0.05 V from that of the stack with no layer, for an unknown cause. So the zero of these shifts is unsure by about that much, and those from the blank were mostly more negative than the measured ones. This layer's mean shift is negative from the blank and positive from the stack with no layer, so the calculation doesn't show which way it moves a threshold.", "threshold_shift_of_all_cells_V": {"mean": -0.046, "standard_error": 0.062, "cells": 127, "mean_from_the_stack_with_no_layer": 0.218}, "r2SCAN": {"vacuum_step_hafnia_less_silica_eV": -1.512, "slab_gap_eV": 3.566, "highest_filled_state_shares": {"Si": 0.0, "O": 0.95, "Hf": 0.04, "Zr": 0.0, "Ge": 0.0}, "lowest_empty_state_shares": {"Si": 0.01, "O": 0.44, "Hf": 0.16, "Zr": 0.32, "Ge": 0.07}, "threshold_shift_V": -0.51, "largest_force_left_eV_per_angstrom": 0.433, "dopants": {"Ge": {"effective_coordination_number": 4.22, "oxygen_bond_angstrom": 1.785, "share_of_its_oxygens_on_Si": 0.12, "share_of_its_oxygens_on_Hf": 0.76}, "Zr": {"effective_coordination_number": 4.94, "oxygen_bond_angstrom": 2.077, "share_of_its_oxygens_on_Si": 0.58, "share_of_its_oxygens_on_Hf": 0.47}}, "Si_O_Si_bridges": 40, "oxygens_on_one_Si": 16, "O_O_bonds": 0}, "structure_from_the_learned_potentials": {"cell_angstrom": [10.5, 10.5, 29.0], "elements": "Si O Si O Si O Si Si O O O Si O Si O O O Si O O O O Si O Si O O O O Si O O O O O O Si Si Si Si Si O O O O O Si O O O O O O O O O Si O O O Si Si O O O Si O Si O O Si Si O O Hf Hf O O Hf O Hf O O O O Hf Hf O Hf O Hf O O Hf O O O O O Hf O Hf O O O O Hf O O O O Hf O O Hf O O Hf Hf O O Hf O Hf Hf O Hf O O O Hf O O O Hf O O O O O O Hf Hf O O Zr O O Ge O O O O Ge O Ge O O O Zr O O O Zr O Ge Zr O", "tags": "010100001111110111111101100110010010111010000111100000100001010011010010121221122121122112221112211121211111221211112211122212121221221222121222111111111111111111111111", "positions_angstrom": [[3.743, 9.258, 7.169], [1.916, 4.651, 11.935], [0.996, 9.025, 6.327], [9.285, 4.286, 12.006], [5.669, 6.847, 7.335], [3.729, 0.395, 7.382], [1.188, 6.043, 6.008], [9.689, 3.949, 5.776], [9.478, 9.329, 12.484], [1.039, 2.421, 10.787], [7.853, 1.479, 15.271], [8.738, 1.266, 9.203], [0.639, 8.659, 10.396], [1.439, 3.978, 10.53], [6.398, 7.084, 8.76], [7.143, 5.887, 10.832], [6.83, 3.14, 18.494], [9.156, 5.05, 13.442], [0.223, 4.76, 9.87], [9.122, 0.022, 10.162], [9.103, 6.641, 13.496], [6.796, 3.483, 11.651], [3.985, 4.706, 6.129], [5.511, 5.445, 12.889], [6.039, 4.881, 11.462], [5.349, 4.508, 5.203], [6.988, 3.467, 7.037], [8.762, 2.693, 9.964], [3.628, 2.033, 10.835], [10.188, 5.199, 8.442], [9.614, 4.097, 7.404], [2.121, 0.772, 16.931], [8.946, 6.193, 8.726], [3.477, 3.138, 6.367], [6.261, 10.367, 13.826], [4.702, 2.614, 8.449], [8.54, 0.372, 16.329], [2.335, 10.057, 15.868], [4.033, 3.248, 9.782], [4.295, 1.884, 7.065], [8.333, 3.07, 11.473], [2.595, 9.152, 6.019], [4.532, 5.652, 7.379], [8.241, 4.316, 5.071], [0.747, 9.041, 7.938], [2.616, 3.952, 9.412], [1.203, 0.998, 13.853], [8.444, 8.075, 10.369], [1.136, 10.023, 14.708], [8.18, 1.117, 6.033], [0.695, 7.567, 5.66], [9.844, 1.242, 8.042], [0.072, 10.287, 5.839], [0.232, 5.026, 5.19], [2.113, 0.145, 9.806], [2.716, 5.594, 5.604], [6.854, 4.629, 5.885], [5.634, 1.477, 6.252], [7.288, 1.22, 8.443], [4.56, 10.092, 18.422], [9.772, 1.103, 6.391], [9.598, 9.114, 10.825], [5.046, 8.304, 6.832], [3.22, 8.6, 8.562], [4.862, 4.47, 10.433], [7.746, 6.803, 9.641], [6.85, 6.189, 6.395], [1.722, 9.182, 9.223], [0.929, 5.877, 7.619], [10.278, 2.436, 5.592], [2.176, 1.27, 10.965], [7.044, 1.832, 6.947], [8.909, 9.689, 15.248], [3.104, 3.01, 21.916], [5.625, 1.276, 18.484], [1.856, 6.502, 23.503], [5.959, 4.757, 23.927], [8.036, 4.202, 14.244], [3.179, 9.89, 19.787], [0.709, 4.753, 23.929], [1.856, 3.004, 23.503], [4.462, 1.391, 20.287], [8.354, 3.004, 21.917], [5.876, 8.889, 16.174], [10.23, 9.896, 18.301], [9.767, 8.252, 22.399], [7.106, 3.005, 23.503], [2.256, 8.701, 16.776], [3.185, 3.063, 19.867], [0.711, 8.253, 23.923], [4.518, 8.256, 22.398], [5.633, 10.006, 22.113], [4.032, 2.694, 18.11], [5.262, 5.414, 14.861], [2.005, 1.256, 19.671], [0.711, 1.255, 23.926], [8.353, 6.508, 21.916], [9.629, 1.148, 20.134], [1.891, 8.314, 19.382], [6.535, 7.774, 17.667], [3.152, 4.758, 23.875], [10.278, 8.108, 14.231], [0.382, 6.501, 22.113], [7.128, 1.033, 19.859], [9.759, 1.403, 16.715], [4.209, 8.198, 20.376], [8.377, 9.827, 19.575], [9.597, 8.218, 20.283], [0.384, 3.005, 22.112], [3.102, 10.004, 21.915], [8.515, 4.153, 16.829], [9.768, 4.753, 22.4], [1.805, 4.627, 19.679], [1.382, 7.103, 13.616], [0.498, 1.247, 18.384], [0.047, 7.553, 16.038], [8.403, 1.258, 23.874], [1.854, 10.003, 23.5], [0.248, 7.907, 17.954], [2.038, 6.291, 17.734], [5.076, 1.268, 16.247], [9.768, 1.255, 22.399], [5.96, 1.255, 23.928], [7.104, 6.506, 23.502], [8.38, 2.816, 19.819], [3.153, 8.255, 23.873], [3.175, 6.572, 19.733], [3.152, 1.256, 23.868], [6.95, 8.359, 19.645], [8.4, 4.756, 23.871], [4.518, 4.756, 22.399], [10.163, 3.121, 18.751], [8.403, 8.255, 23.875], [8.352, 10.006, 21.917], [8.453, 6.572, 19.752], [5.632, 3.005, 22.114], [3.103, 6.505, 21.916], [5.961, 8.258, 23.926], [8.961, 4.708, 20.361], [0.38, 10.004, 22.113], [5.477, 3.975, 16.278], [4.52, 1.255, 22.397], [7.106, 10.005, 23.504], [5.632, 6.507, 22.112], [6.893, 5.828, 18.639], [9.306, 3.063, 15.403], [8.595, 7.879, 17.925], [3.47, 4.271, 14.758], [3.216, 7.206, 16.783], [10.208, 1.574, 13.974], [10.16, 5.991, 18.522], [0.045, 4.549, 14.307], [2.266, 1.946, 14.605], [6.859, 4.585, 17.317], [4.45, 7.09, 18.034], [5.321, 10.276, 15.297], [1.46, 3.569, 17.007], [3.754, 6.738, 15.212], [4.248, 4.816, 20.254], [1.91, 5.253, 13.78], [8.321, 1.672, 12.244], [3.638, 9.957, 14.934], [1.812, 0.601, 12.396], [8.19, 0.278, 13.52], [7.586, 0.038, 17.596], [0.696, 4.558, 18.307], [3.389, 2.689, 16.151], [6.581, 6.199, 16.207]]}, "structure_after_r2SCAN": {"cell_angstrom": [10.5, 10.5, 29.0], "elements": "Si O Si O Si O Si Si O O O Si O Si O O O Si O O O O Si O Si O O O O Si O O O O O O Si Si Si Si Si O O O O O Si O O O O O O O O O Si O O O Si Si O O O Si O Si O O Si Si O O Hf Hf O O Hf O Hf O O O O Hf Hf O Hf O Hf O O Hf O O O O O Hf O Hf O O O O Hf O O O O Hf O O Hf O O Hf Hf O O Hf O Hf Hf O Hf O O O Hf O O O Hf O O O O O O Hf Hf O O Zr O O Ge O O O O Ge O Ge O O O Zr O O O Zr O Ge Zr O", "tags": "010100001111110111111101100110010010111010000111100000100001010011010010121221122121122112221112211121211111221211112211122212121221221222121222111111111111111111111111", "positions_angstrom": [[3.743, 9.258, 7.169], [2.02, 4.514, 11.939], [0.996, 9.025, 6.327], [9.485, 4.051, 12.075], [5.669, 6.847, 7.335], [3.729, 0.395, 7.382], [1.188, 6.043, 6.008], [9.689, 3.949, 5.776], [9.679, 9.099, 12.456], [1.085, 2.325, 10.836], [8.244, 1.075, 15.341], [8.747, 1.162, 9.206], [0.697, 8.527, 10.353], [1.45, 3.892, 10.548], [6.398, 7.084, 8.76], [7.191, 5.743, 10.779], [7.142, 2.467, 18.476], [9.483, 4.675, 13.577], [0.246, 4.687, 9.851], [9.162, -0.116, 10.126], [9.33, 6.265, 13.626], [6.955, 3.334, 11.73], [3.985, 4.706, 6.129], [5.694, 5.239, 12.929], [6.172, 4.708, 11.477], [5.349, 4.508, 5.203], [6.988, 3.467, 7.037], [8.828, 2.534, 10.043], [3.672, 1.916, 10.817], [10.188, 5.199, 8.442], [9.614, 4.097, 7.404], [2.459, 0.184, 16.893], [8.946, 6.193, 8.726], [3.477, 3.138, 6.367], [6.61, 9.895, 13.804], [4.702, 2.614, 8.449], [8.87, -0.105, 16.327], [2.681, 9.504, 15.797], [4.054, 3.167, 9.813], [4.295, 1.884, 7.065], [8.483, 2.874, 11.571], [2.595, 9.152, 6.019], [4.532, 5.652, 7.379], [8.241, 4.316, 5.071], [0.747, 9.041, 7.938], [2.648, 3.886, 9.449], [1.542, 0.552, 13.837], [8.447, 7.985, 10.413], [1.484, 9.547, 14.625], [8.18, 1.117, 6.033], [0.695, 7.567, 5.66], [9.844, 1.242, 8.042], [0.072, 10.287, 5.839], [0.232, 5.026, 5.19], [2.065, 0.126, 9.719], [2.716, 5.594, 5.604], [6.854, 4.629, 5.885], [5.634, 1.477, 6.252], [7.288, 1.22, 8.443], [5.05, 9.329, 18.36], [9.772, 1.103, 6.391], [9.665, 8.98, 10.802], [5.046, 8.304, 6.832], [3.22, 8.6, 8.562], [4.949, 4.305, 10.51], [7.736, 6.748, 9.644], [6.85, 6.189, 6.395], [1.734, 9.136, 9.203], [0.929, 5.877, 7.619], [10.278, 2.436, 5.592], [2.221, 1.166, 10.934], [7.044, 1.832, 6.947], [9.238, 9.264, 15.199], [3.53, 2.257, 21.854], [6.034, 0.586, 18.418], [2.281, 5.749, 23.441], [6.384, 4.004, 23.864], [8.486, 3.721, 14.416], [3.644, 9.154, 19.729], [1.134, 4.0, 23.867], [2.282, 2.252, 23.441], [4.878, 0.664, 20.201], [8.779, 2.251, 21.855], [6.242, 8.198, 16.051], [10.554, 9.212, 18.292], [10.193, 7.499, 22.336], [7.531, 2.252, 23.441], [2.592, 8.156, 16.73], [3.575, 2.332, 19.813], [1.137, 7.5, 23.861], [4.944, 7.504, 22.336], [6.058, 9.253, 22.051], [4.335, 2.026, 18.026], [5.557, 4.889, 14.864], [2.427, 0.497, 19.644], [1.136, 0.502, 23.864], [8.778, 5.755, 21.854], [10.024, 0.438, 20.118], [2.306, 7.644, 19.334], [6.865, 7.162, 17.647], [3.577, 4.005, 23.813], [10.519, 7.727, 14.269], [0.807, 5.748, 22.051], [7.529, 0.35, 19.82], [10.123, 0.83, 16.788], [4.626, 7.434, 20.308], [8.747, 9.13, 19.57], [9.999, 7.486, 20.21], [0.809, 2.252, 22.05], [3.528, 9.251, 21.853], [8.896, 3.548, 16.989], [10.194, 4.0, 22.338], [2.26, 3.918, 19.472], [1.662, 6.782, 13.651], [0.886, 0.503, 18.4], [0.347, 7.099, 16.035], [8.828, 0.505, 23.812], [2.28, 9.25, 23.438], [0.596, 7.251, 17.974], [2.336, 5.696, 17.655], [5.46, 0.616, 16.213], [10.194, 0.502, 22.337], [6.386, 0.502, 23.866], [7.53, 5.753, 23.44], [8.78, 2.118, 19.741], [3.578, 7.502, 23.811], [3.585, 5.827, 19.657], [3.578, 0.504, 23.806], [7.32, 7.693, 19.643], [8.825, 4.003, 23.809], [4.944, 4.003, 22.337], [10.662, 2.414, 18.798], [8.829, 7.502, 23.813], [8.778, 9.253, 21.855], [8.793, 5.859, 19.695], [6.057, 2.252, 22.052], [3.528, 5.752, 21.854], [6.386, 7.505, 23.864], [9.293, 3.986, 20.288], [0.805, 9.251, 22.051], [5.803, 3.358, 16.241], [4.946, 0.502, 22.335], [7.532, 9.252, 23.442], [6.057, 5.754, 22.05], [7.176, 5.185, 18.644], [9.874, 2.633, 15.536], [8.916, 7.195, 17.897], [3.841, 3.716, 14.695], [3.504, 6.651, 16.749], [10.584, 1.192, 14.043], [10.522, 5.321, 18.513], [0.43, 4.21, 14.322], [2.723, 1.344, 14.577], [7.186, 3.938, 17.316], [4.78, 6.403, 17.932], [5.679, 9.625, 15.252], [1.519, 3.106, 16.664], [3.984, 6.157, 15.166], [4.649, 4.08, 20.198], [2.266, 4.968, 13.814], [8.51, 1.491, 12.365], [3.992, 9.334, 14.885], [1.982, 0.333, 12.299], [8.48, -0.011, 13.535], [7.9, -0.572, 17.54], [1.032, 3.9, 18.19], [3.871, 2.115, 16.044], [6.917, 5.558, 16.224]]}, "run_times": ["melt and quench of 2 cells with the learned potential PET-MAD, 64 runs (168 atoms): 2,109 to 6,136 s each on 4 vCPUs (AMD EPYC, Intel Xeon).", "r²SCAN relaxation, 128 runs (168 atoms): 109 to 1,569 s each on 16 vCPUs (AMD EPYC, Intel Xeon).", "HSE06 single point, 4 runs (168 atoms): 424 to 1,477 s each on 16 vCPUs (AMD EPYC, Intel Xeon)."]}